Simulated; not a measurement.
{"formula": "Ba2NpAmO6", "space_group": "Fm-3m", "property": "band gap", "method": {"name": "HSE06, without phonons or spin–orbit coupling", "program": "our DFT code", "known_error": "We have no test on such magnets, and in our tests on four magnetic dioxides of actinides HSE06 missed the measured gap by 0.3 eV on average."}, "notes": ["Whether the gap is direct is judged in the zone of the magnetic cell, which is twice as large as the crystal's primitive cell and folds its bands.", "With americium this gap may depend on the code: in our one test, of its diiodide, VASP's was 0.4 eV narrower than our DFT code's.", "HSE06 with spin–orbit coupling isn't set up here for magnets.", "Spin–orbit coupling, which is left out, splits a partly filled f shell, and may change this gap markedly.", "The remaining notes are on the crystal's structure and ground state.", "Nearly all the compounds of Am from which the hull is built are copies of like elements' compounds, so a missing competing phase is likelier than usual.", "A partly filled 5f shell has several states in r²SCAN, and a calculation can end in one that is up to 0.1 eV per atom above the lowest, with another gap and another ranking of the magnetic orders. In our tests against measurement, r²SCAN bound trivalent americium too weakly, by about 0.8 eV for each Am atom, and tetravalent by 0.4. So it can make americium divalent where it really isn't.", "The ground state's moments on neptunium and americium are the spins alone, without the orbital moments that spin–orbit coupling brings. The real moments on neptunium and americium, and their order, may be quite different, or they may vanish.", "r²SCAN can choose the wrong magnetic order, or give one to a crystal that really has none."], "caution": "Some of these results are doubtful; see the notes after them.", "values": {"band_gap_eV": 2.32, "gap_type": "indirect", "least_direct_gap_eV": 2.4, "band_gap_with_spin_orbit_eV": null}, "structure": {"cell": {"a": 8.832}, "sites": [["Ba", "8c", 0.25, 0.25, 0.25], ["Np", "4a", 0, 0, 0], ["Am", "4b", 0.5, 0.5, 0.5], ["O", "24e", 0.2417, 0, 0]], "relaxed_in": "r²SCAN", "starting_structure": "a guess, made by putting other elements into another crystal's structure, with its cell estimated from like compounds, by learned potentials and a fit to DFT's volumes"}, "ground_state": {"method": "r²SCAN", "program": "our DFT code", "energy_above_hull_meV_per_atom": 40, "band_gap_eV": 0.34, "band_gap_with_spin_orbit_eV": 0.0, "magnetic_order": "antiferromagnetic", "kind_of_order_is_decided_in_this_method": false}, "notes_on_the_results": {"notes": ["HSE06's state is the lower of two that were found with the d or f orbitals filled differently, by 4 meV per atom.", "The remaining notes are on the crystal's structure and ground state.", "Another structure of this formula, one built by analogy with a form of Ba₂SmUO₆, in space group Fm-3m, which starts out like the crystal and relaxes to a lower minimum, lies 17 meV per atom below the crystal.", "In its magnetic order, a distortion strains the crystal by up to 1.2%, which is averaged out in the structure that is given.", "r²SCAN puts the filled 5f levels of neptunium and americium too high and the empty ones too low, so the real gap may be much wider than r²SCAN's, as it was by 1.5 to 2 eV in our tests of three dioxides."]}, "run_times": {"this_property": ["Our DFT code, HSE06 single point with band energies, 2 runs (20 atoms, 32 k-points, bands at 2 k-points, spin-polarised): 8.5 to 40 min each on 16 vCPUs (Intel Xeon).", "Our DFT code, PBEsol+U single point, 2 runs (20 atoms, 8 k-points, spin-polarised): 19 to 22 s each on 4 vCPUs (Intel Xeon).", "Our DFT code, PBEsol+U search for the lowest filling of the orbitals (20 atoms, 8 k-points, spin-polarised, light settings): 3.5 min on 4 vCPUs (Intel Xeon).", "Together these used 13 vCPU-hours."]}}